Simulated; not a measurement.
{"formula": "Mg2C", "space_group": "Fm-3m", "property": "point defect", "of": {"defect": "B on C's site"}, "method": {"name": "r²SCAN supercell at one k-point, searched from several starting structures in PBEsol, corrected for its size, and set against HSE06's band edges", "program": "VASP 6.6.1, with our DFT code for the band edges and the permittivity, and pydefect 0.10.1 for the correction", "known_error": "Twenty-four acceptors' levels were 0.26 eV from measured ones on average, and mostly too deep; formation energies were 0.5 eV off for Schottky and Frenkel pairs, nearly all in halides, and a like calculation of neutral oxygen vacancies was 0.8 eV off."}, "notes": ["Aligned by the mean electrostatic potential, HSE06's valence-band top lies 0.40 eV below r²SCAN's, and its conduction-band bottom 0.11 eV below r²SCAN's, whose gap is 1.11 eV with the supercell's settings. Unless it is said below, a deep level stays put while those edges move, so its depth changes by that edge's shift.", "The remaining notes are on the crystal's structure and ground state.", "The gap in r²SCAN is typically 20 to 30% too narrow, by our tests."], "caution": "Some of these results are doubtful; see the notes after them.", "structure": {"cell": {"a": 5.422}, "sites": [["Mg", "8c", 0.25, 0.25, 0.25], ["C", "4a", 0, 0, 0]], "relaxed_in": "r²SCAN", "starting_structure": "a calculated one from the Materials Cloud three-dimensional crystals database, as copied in the data set Massive Atomic Diversity"}, "values": {"host_band_gap_eV": 1.4, "stable_charges": [2, 1, 0, -1], "transition_levels": [{"charges": "+2/+1", "above_valence_band_eV": 0.04, "below_conduction_band_eV": 1.36}, {"charges": "+1/0", "above_valence_band_eV": 0.37, "below_conduction_band_eV": 1.03}, {"charges": "0/-1", "above_valence_band_eV": 0.75, "below_conduction_band_eV": 0.65}], "formation_energy_with_fermi_level_at_valence_band_top_eV": {"+2": 1.42, "+1": 1.45, "0": 1.82, "-1": 2.57}, "formation_energy_with_fermi_level_in_mid_gap_eV": 1.82, "growth_for_these_energies": {"favours_the_defect": "most", "chemical_potentials_from_elements_at_0_K_eV": {"B": -0.57, "C": 0.0}, "in_equilibrium_with": ["the phases into which the crystal would decompose, in its place", "elemental C", "elemental Mg", "solid MgB₂C₂ from the Materials Project"]}, "unpaired_electrons": {"+2": 3, "+1": 2, "0": 1, "-1": 0}, "capture_of_a_carrier": {"charge_before": -1, "captures": "hole", "zero_phonon_line_eV": 0.75, "relaxation_energy_eV": 0.25, "mean_phonon_energy_meV": 50, "huang_rhys_factor": 5.0, "classical_barrier_to_nonradiative_capture_eV": 0.25, "emission_peak_if_radiative_eV": 0.5, "emission_width_at_300_K_eV": 0.3}}, "ground_state": {"method": "r²SCAN", "program": "our DFT code", "energy_above_hull_meV_per_atom": 161, "magnetic_order": "none"}, "notes_on_the_results": {"notes": ["Charges from +3 to −1 were calculated, in a supercell of 60 atoms whose images lie 10.1 Å apart. There, at one mean-value k-point, away from Γ, VASP relaxed 17 defect structures with PBEsol, and then, with r²SCAN, the best at each charge that the defect held. A relaxation stops, often at its first step in the second functional, once it is predicted to gain under 4 meV more in the first or 8 meV in the second, and that gain is counted. One that runs out of steps may have up to 50 meV left. The size correction (after Kumagai and Oba) uses a static permittivity of 15.1.", "At a charge of −1, it has 8 Mg at 2.35 Å, where C had 8 Mg at 2.35 Å. At a charge of 0, with one unpaired electron and 41% of the atoms' spin on one B, it has 8 Mg at 2.38 Å, where C had 8 Mg at 2.35 Å. At a charge of +1, with two unpaired electrons and 41% of the atoms' spin on one B, it has 8 Mg at 2.43 Å, where C had 8 Mg at 2.35 Å. At a charge of +2, with three unpaired electrons and 39% of the atoms' spin on one B, it has 8 Mg at 2.46 Å, where C had 8 Mg at 2.35 Å.", "These energies put the crystal 161 meV per atom above its competing phases of other formulas, so it is taken as level with them, which narrows the chemical potentials' range or fixes them.", "At a charge of −1 the defect can capture a hole from the valence-band top, which frees 0.75 eV. The atoms then move, by 0.7 amu^½ Å in mass-weighted distance, and give 0.25 eV to phonons, so the emission peaks at 0.50 eV. Of that relaxation, 0.12 eV is the correction for the cell's size, mostly for the ions' polarisation beyond it. The motion and its forces are only those within the cell. By the forces that set off that motion, the phonons' mean energy is 50 meV, and so the Huang–Rhys factor is 5.0. That makes the band 0.26 eV wide at half its height in the cold, and 0.30 eV at 300 K. The two states' parabolas cross 0.25 eV up, which is the classical barrier to capture without light. Any error in HSE06's gap passes into these energies. Stiff modes rule the phonons' mean energy, so the Huang–Rhys factor is a lower bound. In our tests in GaN, this method's emission peaks were 0.15 to 0.9 eV too low.", "That near the valence-band top, and at so high a charge, (+2/+1) may not lie in the gap at all, given the error of the correction for the cell's size.", "No growth is in equilibrium with so unstable a crystal. Its own atoms' chemical potentials are on average 0.16 eV higher than those that are used, and one element's may be many times that, which would shift the formation energies, but not the levels.", "The level (+2/+1) lies inside r²SCAN's own valence band, and would leave the gap if it moved with that edge to HSE06's. The level (+1/0) lies inside r²SCAN's own valence band, and would leave the gap if it moved with that edge to HSE06's. Each charge's spin was chosen at a k-point that splits degenerate levels, and in PBEsol unless another came close there, so a higher one may be the true one. Only the nearest neighbours are listed, so longer bonds may be left out."]}, "run_times": {"this_property": ["Our DFT code, r²SCAN single point (3 atoms, 6×6×6 k-mesh): 4 s on 4 vCPUs (AMD EPYC).", "Our DFT code, HSE06 single point with band energies, 2 runs (3 atoms, 7×7×7 k-mesh): 7 s (bands at 1 k-point) and 10 s (bands at 3 k-points) on 16 vCPUs (AMD EPYC).", "Our DFT code, r²SCAN single point with band energies (3 atoms, 432 k-points, bands at 4 k-points): 4 s on 4 vCPUs (AMD EPYC).", "Our DFT code, r²SCAN DFPT Γ-point phonons, permittivity and Born charges with their ground state (3 atoms, 7×7×7 k-mesh, further k-points of its own for the field's response): 9 s on 4 vCPUs (AMD EPYC).", "pydefect, finite-size charge corrections, 25 runs: 2 to 3 s each on 4 vCPUs, summing to 53 s.", "Its runs, timed or not, include those on the perfect crystal, and any on an element, but not those behind its hull of competing phases."]}}